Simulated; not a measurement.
{"formula": "Ag2Zn5Ga5", "space_group": "C2/m", "property": "orbital make-up of the electronic states", "method": {"name": "r²SCAN, with Löwdin's projections of the states", "program": "our DFT code", "known_error": "In our tests on 61 crystals, our DFT code and VASP agreed within 0.05 eV on a centre and 1 point on a share nine times in ten, but another choice of orbitals often changes a share by 10 to 60% of itself, and typically moves a centre by 0.1 eV, or by 0.3 for an early metal's d and 0.7 for a metal's p."}, "notes": ["Our DFT code projects the states on free atoms' orbitals, made orthogonal by Löwdin's method, and our own script averages over energy, so counts and shares are approximate.", "A shell's centre is the mean energy of the middle 80% of its filled states, over all its element's atoms, and its marks are the means around their 10% and 90% points. Its count includes its share of the bonds, so a formally empty shell has one too.", "In our tests against measurement (in arXiv:1505.05245 and arXiv:2007.11150), r²SCAN put the d states of Zn and Cd 1.6 to 3.2 eV too high.", "Energies are from the Fermi level, and states are counted down to −12 eV, or −17 for Zn 3d, Ga 4s and Ga 4p. A shell may have gaps between its marks, so its centre is a mean and needn't be a level. Weight in a distant band can pull a mark far out, and the centre too.", "Densities of states are of both spins, and are converged to about 5%, except beside narrow peaks and in dips. Those at the Fermi level are averaged over about 0.1 eV, so beside a steep edge they take in its tail.", "The rest of the states lies in shells that aren't named, such as most elements' outer s, or in no orbital, as between the atoms. Most metals' empty p shells aren't projected on, so their neighbours' counts and shares take in part of that weight."], "structure": {"cell": {"a": 12.124, "b": 4.514, "c": 7.625, "beta": 105.82}, "sites": [["Ag", "4i", 0.1397, 0, 0.7872], ["Zn", "2a", 0, 0, 0], ["Zn", "4i", 0.0813, 0, 0.4018], ["Zn", "4i", 0.2209, 0, 0.1888], ["Ga", "2d", 0, 0.5, 0.5], ["Ga", "4i", 0.3036, 0, 0.6153], ["Ga", "4i", 0.3865, 0, 0.0181]], "relaxed_in": "r²SCAN", "starting_structure": "a calculated one from the Alexandria database"}, "values": {"filled_shells": {"Ag 4d": {"electrons_per_atom": 9.8, "centre_eV": -5.61, "lower_mark_eV": -6.8, "upper_mark_eV": -4.4}, "Zn 3d": {"electrons_per_atom": 10.0, "centre_eV": -7.97, "lower_mark_eV": -8.4, "upper_mark_eV": -7.4}, "Ga 4s": {"electrons_per_atom": 1.4, "centre_eV": -6.24, "lower_mark_eV": -9.9, "upper_mark_eV": -1.3}, "Ga 4p": {"electrons_per_atom": 2.6, "centre_eV": -3.99, "lower_mark_eV": -8.5, "upper_mark_eV": -0.8}}, "states_at_the_fermi_level_per_eV_per_atom": 0.31, "mean_states_per_eV_per_atom_in_ranges_from_the_fermi_level": {"−1.5 to 0 eV": 0.28, "−0.3 to 0 eV": 0.3, "0 to 0.3 eV": 0.3, "0 to 1.5 eV": 0.32}, "shares_at_the_fermi_level_percent": {"Ga 4p": 46, "Ga 4s": 19, "Ag 4d": 3, "Zn 3d": 2, "the rest": 31}, "states_at_the_fermi_level_per_eV_per_atom_of_its_element": {"Ag 4d": 0.059, "Zn 3d": 0.012, "Ga 4s": 0.14, "Ga 4p": 0.35}}, "ground_state": {"method": "r²SCAN", "program": "our DFT code", "energy_above_hull_meV_per_atom": 105, "magnetic_order": "none"}, "notes_on_the_results": {"notes": ["Within 1.5 eV of the Fermi level the density of states, per eV and atom and averaged over about 0.1 eV, is highest (0.37) at +1.35 eV. Within 1.5 eV of the Fermi level it is lowest (0.22) at −0.65 eV."]}, "run_times": {"this_property": ["Our DFT code, r²SCAN single point with density of states (12 atoms, 405 k-points, 2,304-point k-mesh for the density of states): 57 s on 16 vCPUs (AMD EPYC)."]}}